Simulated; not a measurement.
{"formula": "Ca2CdSb2", "space_group": "Pnma", "property": "band gap", "method": {"name": "HSE06, without phonons or spin–orbit coupling, but for the values that name the coupling", "program": "dft", "known_error": "In our tests on 27 semiconductors to which it gave under 1 eV, HSE06 missed the measured gap by 0.2 eV on average."}, "notes": ["The change that spin–orbit coupling makes to the gap is from HSE06 made self-consistent with it.", "HSE06's band edges weren't searched for again with the coupling, so its gap with that may really be narrower.", "In our tests on 16 gaps under 4 eV, HSE06 with the coupling was 0.2 eV narrower than measured on average, and it can be 1 eV narrower in an ionic crystal."], "caution": "The crystal's structure or ground state is in some doubt; see the notes after the results.", "structure": {"cell": {"a": 7.263, "b": 4.609, "c": 17.493}, "sites": [["Ca", "4c", 0.0365, 0.25, 0.2273], ["Ca", "4c", 0.2242, 0.25, 0.4466], ["Cd", "4c", 0.1359, 0.25, 0.6513], ["Sb", "4c", 0.2455, 0.25, 0.071], ["Sb", "4c", 0.2436, 0.25, 0.8166]], "relaxed_in": "r²SCAN+rVV10", "starting_structure": "a measured one from the Crystallography Open Database"}, "values": {"band_gap_eV": 0.78, "gap_type": "direct", "valence_top_at": "Γ", "conduction_bottom_at": "Γ", "least_direct_gap_eV": 0.78, "band_gap_with_spin_orbit_eV": 0.62, "least_direct_gap_with_spin_orbit_eV": 0.62}, "ground_state": {"method": "r²SCAN+rVV10", "program": "dft", "energy_above_hull_meV_per_atom": 0, "band_gap_eV": 0.59, "band_gap_with_spin_orbit_eV": 0.45, "magnetic_order": "none"}, "notes_on_the_results": {"notes": ["The remaining notes are on the crystal's structure and ground state.", "The ground state's band edges weren't searched for again with spin–orbit coupling, so its gap with that may be too wide."]}, "run_times": {"this_property": ["HSE06 single point with band energies (20 atoms, 24 k-points, bands at 3 k-points): 47 s on 32 vCPUs (AMD EPYC).", "HSE06 single point (20 atoms, 8 k-points): 20 s on 16 vCPUs (AMD EPYC).", "HSE06+SOC single point (20 atoms, 8 k-points): 73 s on 32 vCPUs (AMD EPYC).", "Together these used 69 vCPU-minutes."]}}